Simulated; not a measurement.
{"formula": "BaAl2O4", "space_group": "P6_3", "property": "orbital make-up of the electronic states", "method": {"name": "r²SCAN, with Löwdin's projections of the states", "program": "our DFT code", "known_error": "In our tests on 61 crystals, our DFT code and VASP agreed within 0.05 eV on a centre and 1 point on a share nine times in ten, but another choice of orbitals often changes a share by 10 to 60% of itself, and typically moves a centre by 0.1 eV, or by 0.3 for an early metal's d and 0.7 for a metal's p."}, "notes": ["Our DFT code projects the states on free atoms' orbitals, made orthogonal by Löwdin's method, and our own script averages over energy, so counts and shares are approximate.", "A shell's centre is the mean energy of the middle 80% of its filled states, over all its element's atoms, and its marks are the means around their 10% and 90% points. Its count includes its share of the bonds, so a formally empty shell has one too.", "What a shell has below the lowest energy that is counted, as in the 2s bands of N, O and F, is left out, so its count can be short.", "Energies are from the valence-band top, and states are counted down to −12 eV, or −17 for Ba 5p. A shell may have gaps between its marks, so its centre is a mean and needn't be a level. Weight in a distant band can pull a mark far out, and the centre too.", "The shares of the highest filled and the lowest empty state are means over any states that are degenerate with them. Those within 0.3 eV can differ, since a flatter band nearby can outweigh that state.", "The empty d shell of Ba is projected on for the shares, and not for the counts.", "The d shell of Ba is wide enough to take in part of the neighbours' states, so its weight in the filled states can be too high.", "These states are calculated without spin–orbit coupling, which would split Ba 5p.", "The remaining notes are on the crystal's structure and ground state.", "The gap in r²SCAN is typically 20 to 30% too narrow, by our tests."], "caution": "Some of these results are doubtful; see the notes after them.", "structure": {"cell": {"a": 10.458, "c": 8.788}, "sites": [["Ba", "2a", 0, 0, 0], ["Ba", "6c", 0.0078, 0.5008, 0.0123], ["Al", "2b", "1/3", "2/3", 0.202], ["Al", "2b", "1/3", "2/3", 0.801], ["Al", "6c", 0.1538, 0.328, 0.705], ["Al", "6c", 0.1551, 0.3311, 0.3183], ["O", "2b", "1/3", "2/3", 1.0015], ["O", "6c", -0.0031, 0.8196, 0.7342], ["O", "6c", -0.0004, 0.3135, 0.801], ["O", "6c", 0.1108, 0.3211, 0.5116], ["O", "6c", 0.1819, 0.6847, 0.744], ["O", "6c", 0.1793, 0.5009, 0.2567]], "relaxed_in": "r²SCAN", "starting_structure": "a measured one from the Crystallography Open Database"}, "values": {"filled_shells": {"Ba 5p": {"electrons_per_atom": 5.9, "centre_eV": -10.31, "lower_mark_eV": -10.5, "upper_mark_eV": -9.5}, "Al 3p": {"electrons_per_atom": 0.7, "centre_eV": -2.81, "lower_mark_eV": -5.5, "upper_mark_eV": -1.3}, "O 2p": {"electrons_per_atom": 5.3, "centre_eV": -1.78, "lower_mark_eV": -4.1, "upper_mark_eV": -0.4}}, "shares_within_0.3_eV_of_the_valence_band_top_percent": {"O 2p": 95, "Ba 5d": 2, "Al 3p": 1, "the rest": 2}, "shares_within_0.3_eV_of_the_conduction_band_bottom_percent": {"Ba 5d": 11, "O 2p": 4, "Al 3p": 4, "the rest": 81}, "shares_of_the_highest_filled_state_percent": {"O 2p": 96, "Ba 5d": 1, "the rest": 2}, "shares_of_the_lowest_empty_state_percent": {"Ba 5d": 9, "Al 3p": 3, "O 2p": 2, "the rest": 86}}, "ground_state": {"method": "r²SCAN", "program": "our DFT code", "energy_above_hull_meV_per_atom": 0, "magnetic_order": "none"}, "notes_on_the_results": {"notes": ["The highest energy at which Ba 5p holds most of the states is −10.04 eV, and the next band begins 4.70 eV above that.", "The rest of the states lies in shells that aren't named, such as most elements' outer s, or in no orbital, as between the atoms. At the conduction-band bottom it is so large that the named shells are a poor description. Most metals' empty p shells aren't projected on, so their neighbours' counts and shares take in part of that weight."]}, "run_times": {"this_property": ["Our DFT code, r²SCAN single point with density of states, 2 runs (56 atoms, 3×3×3 k-mesh, 252-point k-mesh for the density of states): 97 s to 1.8 min each on 16 vCPUs (AMD EPYC).", "Of these, the runs added for the analysis of the shells used 28 vCPU-minutes.", "Of these, the runs added for the analysis of the band edges used 26 vCPU-minutes."]}}